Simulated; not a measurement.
{"formula": "MgHg2Cd2Se5", "space_group": "I-4m2", "property": "quasiparticle band gap", "method": {"name": "G₀W₀ from r²SCAN, without phonons or spin–orbit coupling, but for the values that name the coupling", "program": "dft", "known_error": "In our tests on 16 semiconductors with heavy atoms, none an oxide, G₀W₀ from r²SCAN missed the measured band gap by 0.2 eV on average without spin–orbit coupling, and by 0.13 with it."}, "notes": ["For the gap with spin–orbit coupling, each band edge is moved as the coupling moves it in r²SCAN.", "The DFT code gives the quasiparticle levels, and our own scripts extrapolate them in plane waves and k-points and interpolate them onto a denser mesh of k-points."], "structure": {"cell": {"a": 4.307, "c": 30.334}, "sites": [["Mg", "2a", 0, 0, 0], ["Hg", "4e", 0, 0, 0.1987], ["Cd", "4e", 0, 0, 0.403], ["Se", "2c", 0, 0.5, 0.25], ["Se", "4f", 0, 0.5, 0.0463], ["Se", "4f", 0, 0.5, 0.6473]], "relaxed_in": "r²SCAN+rVV10", "starting_structure": "a calculated one, made by putting other elements into a structure from the Materials Project or the Crystallography Open Database and relaxing it with the learned potential PET-OMat"}, "values": {"band_gap_eV": 1.07, "gap_type": "direct", "valence_top_at": "Γ", "conduction_bottom_at": "Γ", "least_direct_gap_eV": 1.07, "numerical_error_eV": 0.08, "quasiparticle_weight_at_valence_top": 0.73, "quasiparticle_weight_at_conduction_bottom": 0.77, "gap_between_the_same_states_in_r²SCAN_eV": 0.54, "gap_between_the_same_states_with_bare_exchange_eV": 5.4, "band_gap_with_spin_orbit_eV": 0.98, "least_direct_gap_with_spin_orbit_eV": 0.98}, "ground_state": {"method": "r²SCAN+rVV10", "program": "dft", "energy_above_hull_meV_per_atom": 19, "band_gap_eV": 0.5, "band_gap_with_spin_orbit_eV": 0.41, "magnetic_order": "none"}, "notes_on_the_results": {"notes": ["G₀W₀ starts from r²SCAN without rVV10, whose gap on this structure is 0.54 eV.", "On 98 k-points, with the screening and the empty bands cut off at 100 eV, G₀W₀'s gap is an unconverged 0.89 eV. Extrapolating the mesh, from 49 and 98 points, changes that by +0.07 eV. Extrapolating the basis, by runs with harder PAW files and cutoffs of up to 260 eV on a coarser mesh, and by a remainder that is fitted to higher cutoffs in small cells, changes it by +0.12 eV. The numerical error is about ±0.08 eV, mostly from the k-mesh."]}, "run_times": {"this_property": ["G₀W₀@r²SCAN quasiparticle energies with their ground state, 3 runs (10 atoms): from 27 s (25 k-points, 724 bands, 100 eV screening cutoff) to 77 s (49 k-points, 724 bands, 100 eV screening cutoff) on 16 vCPUs (AMD EPYC), summing to 2.2 min.", "G₀W₀@r²SCAN quasiparticle energies with their ground state, 2 runs (10 atoms, 2×2×2 k-mesh): 26 s (724 bands, 100 eV screening cutoff) and 39 s (772 bands, 105 eV screening cutoff) on 4 vCPUs (AMD EPYC).", "G₀W₀@r²SCAN quasiparticle energies with their ground state, 2 runs (10 atoms): 84 s (2×2×2 k-mesh, 2,764 bands, 260 eV screening cutoff) and 1.9 min (98 k-points, 724 bands, 100 eV screening cutoff) on 60 vCPUs (AMD EPYC).", "r²SCAN+rVV10 single point with band energies, 2 runs (10 atoms, 81 k-points, bands at 9 k-points): 20 to 21 s each on 4 vCPUs (AMD EPYC).", "r²SCAN single point, 2 runs (10 atoms): 12 s (49 k-points) and 21 s (144 k-points) on 4 vCPUs (AMD EPYC).", "r²SCAN single point with band energies, 2 runs (10 atoms, 81 k-points): 17 s (bands at 7 k-points) and 35 s (bands at 62 k-points) on 4 vCPUs (AMD EPYC).", "r²SCAN+SOC single point with band energies (10 atoms, 49 k-points, with a search for the band edges over many further k-points): 26 s on 16 vCPUs (AMD EPYC).", "Together these used 4.3 vCPU-hours."]}}